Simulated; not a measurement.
{"property": "binding of a point defect to a dislocation", "host": "SiC", "host_structure": "zinc-blende", "dislocation": "90° Shockley partial", "burgers_vector": "1/6⟨112⟩, 1.78 Å long", "line": "⟨110⟩", "glide_plane": "{111}", "core": "C core", "form": "glide set, with the double-period reconstruction", "defect": "interstitial O", "series": ["Interstitials at the 90° Shockley partial (C core; double period) in 3C-SiC, by defect", "Interstitial O at the dislocations of 3C-SiC, by dislocation"], "definition": "The defect's energy in the perfect crystal less that at its best place found at the core, each over the same cell without it, so that a positive value means attraction. The defect is defined by the atoms added and removed, and may take any shape. The main value has the Fermi level at the middle of each method's own gap, and on each side the charge that HSE06 makes stable there, among those found. The cores' own bands keep their filling.", "cell": "A periodic cell of 576 atoms, 12.3 Å long along the line, has two straight dislocations of opposite sign, joined by a ribbon of intrinsic stacking fault. Each lies 15 Å from the nearest other, and the cell was strained to cancel its mean stress, except along the line. The two cores are chemically unlike. One dislocation takes the defect.", "method": "Plane-wave PAW DFT in our DFT code, at 0 K, with no vibrations or spin–orbit coupling. Every run has a cutoff of 330 eV (the middle of its fade, and below the program's default for many elements) and Gaussian smearing of 0.01 eV. r²SCAN relaxed the structures, at its own lattice. The values in HSE06 and a dielectric-dependent r²SCAN hybrid (15.3% exact exchange, which is 1/ε∞ in r²SCAN) are single points on those. Each supercell's energy follows our DFT code's search for lower electronic states, magnetic ones included. The reference is a perfect supercell of 576 atoms with the same length along the line. Forces are under 0.02 eV/Å, at the k-point (¼, ¼, ¼). Charged cells have Kumagai and Oba's correction, with r²SCAN's static permittivity (a mean of 9.8), and the two cells are aligned by the potential at the atoms farthest from the cores. A charge counts only where our own test finds its carriers bound to the defect, and not spread through the cell or along a core. A carrier that only a hybrid's own relaxation would trap is missed.", "search": "At the core the learned potential PET-MAD made 96 relaxations, from unlike hollows and other places and from random leaps. At each charge of the main search another learned potential relaxed 76 starts. In 208 more in all, the interstitial had changed places with a near atom. DFT relaxed 24 structures: the lowest of those, and at other charges its own lowest and some with a bond opened. The perfect crystal was searched likewise, with 15 in DFT.", "known_errors": "This kind of calculation missed its small check against measurements. In Si, r²SCAN binds neutral O 44% and neutral B 90% more strongly than measured, and neutral Au 53% more weakly, though measurements average over sites. A weaker check of sites, mostly against images of nitride alloys, passed with 9 of 10: in eight cases in GaN, AlN and diamond (four from one experiment) r²SCAN puts the solute on the observed side of the core, as its size alone would, and in GaN it picks the dislocation that gathers more Al, but not the one that gathers more Mg. Binding energies in other hosts, and the charge levels, are unchecked. In 15 repeats, a cell with 1.8 times the atoms changed r²SCAN's binding by 0.025 eV (3%) on average, and by up to 0.08 eV (20%) for a charged dopant in GaAs. In 5, a longer line changed it by 0.016 eV (1%) on average. In 29 random cases, two searches from different seeds, one twice as wide and neither with exchanges of atoms, gave main values within 0.05 eV in 25. For a vacancy and an interstitial in SiC they differed by 0.6 and 0.7 eV (19 and 66%). In 6 cases the energy at some charge differed by over 0.1 eV, so the other charges and the levels are less sure. On 67 bindings in 14 semiconductors, r²SCAN in VASP differed by 0.024 eV (2%) on average, and at most by 0.18 eV (43%), for Cu in InP. That leaves out five in which VASP ended in another spin state, and those in which it gave no value. In 58 tests of r²SCAN, PBEsol and RPBE on small cells, these settings gave forces within 0.5% of those at 600 eV with the default cores.", "charge": {"at_the_core": 2, "in_the_perfect_crystal": 0}, "binding_energy_eV": {"r²SCAN": 5.46, "HSE06": 5.63, "dielectric-dependent r²SCAN hybrid": 5.67}, "agreement": "All find attraction. They span 0.21 eV, or 4% of their mean size.", "by_charge": {"+2": {"r²SCAN at the core": "3 Si at 1.74–1.83 Å, 0.0 μB", "r²SCAN in the perfect crystal": "leaves holes in a band"}, "+1": {"r²SCAN at the core": "3 Si at 1.76–1.83 Å, 1.0 μB", "r²SCAN in the perfect crystal": "1 C + 2 Si at 1.40–1.75 Å, 1.0 μB", "binding_eV": {"r²SCAN": 6.1, "HSE06": 6.04}}, "0": {"r²SCAN at the core": "3 Si at 1.75–1.84 Å, 0.0 μB", "r²SCAN in the perfect crystal": "1 C + 1 Si at 1.40–1.58 Å, 0.0 μB", "binding_eV": {"r²SCAN": 4.52, "HSE06": 4.37}}, "−1": {"r²SCAN at the core": "3 Si at 1.77–1.79 Å, 1.0 μB, but not stable while the clean core is neutral, so the core itself may hold these carriers", "r²SCAN in the perfect crystal": "4 Si + 1 C at 1.78–2.16 Å, 1.0 μB, and metastable, as freeing carriers to a band gains 1.57 eV"}, "−2": {"r²SCAN at the core": "3 Si at 1.76–1.81 Å, 0.0 μB, but not stable while the clean core is neutral, so the core itself may hold these carriers", "r²SCAN in the perfect crystal": "4 Si at 1.79 Å, 0.0 μB, and metastable, as freeing carriers to a band gains 0.49 eV"}}, "charge_levels": {"about": "Transitions between the charges that count, in eV above the perfect crystal's valence edge, so with no shallow, hydrogen-like ones. HSE06 has only the charges that r²SCAN makes stable, or nearly so, in or near its gap, at the core or in the crystal. The core's are given only within the window in which the clean core stays neutral, as judged by the clean array's bands and by opening a bond to trap two carriers.", "r²SCAN": {"crystal's_gap": 1.72, "in_the_perfect_crystal": {"+1/0": 0.09}, "window": [0.52, 1.72], "at_the_core": {"+2/+1": 0.99, "+1/0": 1.68}, "binding_eV_with_the_Fermi_level_at_the_window's_ends": [6.14, 4.52]}, "HSE06": {"crystal's_gap": 2.23, "in_the_perfect_crystal": {"+1/0": 0.41}, "window": [0.55, 2.23], "at_the_core": {"+2/+1": 1.41, "+1/0": 2.07}, "binding_eV_with_the_Fermi_level_at_the_window's_ends": [6.76, 4.37]}}, "by_place": {"about": "r²SCAN's binding at each unlike place that it relaxed, with the charge 0 there and in the perfect crystal.", "columns": ["x from the core's middle (Å)", "y", "the clean site's volume (% over the crystal's)", "nearest atoms", "binding (eV)"], "rows": [[0.1, -0.2, -0.6, "3 Si at 1.75–1.84 Å", 4.52], [2.8, -0.2, 0.6, "3 Si at 1.71–1.83 Å", 3.34], [0.0, -0.3, -0.6, "1 C + 2 Si at 1.67–1.73 Å", 2.98], [1.9, 0.4, -0.2, "1 C + 1 Si at 1.42–1.66 Å", 2.85], [-1.7, 0.5, 1.0, "1 C + 1 Si at 1.41–1.65 Å", 2.77], [-0.1, 0.6, 2.8, "1 C + 1 Si at 1.45–1.61 Å", 2.54]]}, "structures_in_r²SCAN": {"about": "Of the main states. Atoms are given in Å from the guest, with z along the line, and at the core y normal to {111}. The crystal's nearest neighbours are 1.89 Å apart. An interstitial's clean site is the six nearest atoms of the clean cell. A Löwdin charge depends on its basis, and suits only a comparison of the two places.", "clean_core": {"period_ang": 6.16, "in_6.16_ang_of_line": {"rings_of_3_4_5_or_7_atoms": {"5": 4, "7": 8}, "atoms_without_their_four_usual_neighbours": {"C bonded to 1 C and 3 Si": 4}}, "shortest_and_longest_bonds_ang": {"Si–C": [1.82, 2.01], "C–C": [1.68, 1.69]}, "least_and_greatest_bond_angle_deg": [92, 136]}, "at_the_core": {"ang_from_the_core's_middle": 0.2, "side": "level with its middle", "clean_site's_Voronoi_volume_percent_over_the_crystal's": -0.6, "electron's_potential_energy_at_the_clean_site_over_the_far_atoms'_eV": -0.46, "nearest_atoms": "3 Si at 1.74–1.83 Å", "host_atoms_that_moved_over_0.3_bonds": 2, "Lowdin_charge_e": -0.72, "moment_added_to_the_cell_muB": 0.0, "charge_correction_eV": 0.38, "atoms": ["O 0.00 0.00 0.00", "Si 0.47 0.80 1.47", "Si 0.45 0.82 -1.51", "Si -0.09 -1.83 -0.02", "C -0.87 0.09 2.52", "C 2.24 0.21 1.50", "C -0.67 0.01 -2.63", "C 2.21 0.20 -1.60", "C -2.23 0.03 1.68", "C -2.17 0.03 -1.80", "C 0.75 -2.36 1.53", "C 0.76 -2.40 -1.53", "Si -2.85 0.77 -0.06", "C -1.81 -2.39 -0.03", "C 0.10 2.65 1.51", "C 0.08 2.67 -1.52", "Si 3.07 0.87 -0.07", "Si 2.47 -1.69 1.51", "Si 2.45 -1.70 -1.58"]}, "in_the_perfect_crystal": {"nearest_atoms": "1 C + 1 Si at 1.40–1.58 Å", "host_atoms_that_moved_over_0.3_bonds": 0, "Lowdin_charge_e": -0.58, "moment_added_to_the_cell_muB": 0.0, "relaxation_volume_from_the_cell's_pressure_ang3": 10.3, "atoms": ["O 0.00 0.00 0.00", "C -0.25 1.31 -0.43", "Si -0.23 -1.51 -0.40", "Si 1.58 1.62 -0.42", "Si -1.16 1.62 1.16", "C 0.68 -1.90 1.19", "C -2.05 -1.79 -0.43", "C 0.65 -1.79 -1.99", "C 2.40 0.84 1.11", "C -0.24 0.84 2.64", "Si -1.16 1.55 -2.01", "Si 2.40 -1.09 1.12", "Si -0.23 -1.09 2.64", "C 2.40 0.83 -1.94", "C -2.88 0.83 1.11", "Si -2.88 -1.07 1.11", "Si 2.41 -1.07 -1.94"]}}, "run_times": ["r²SCAN relaxation of the host alone in the dipole's cell, with a search for lower electronic states, in our DFT code (576 atoms): 19 s on one H100.", "a search of a defect's sites and shapes, with the learned potential PET-MAD, 2 runs (576 atoms): 402 to 459 s each on 16 vCPUs (AMD EPYC, Intel Xeon).", "r²SCAN relaxation of the defect in the dipole's cell, with a search for lower electronic states, in our DFT code, 24 runs (577 atoms): 19 to 82 s each on one H100.", "relaxations with a learned potential, and not DFT, 17 runs (577 atoms): 7 to 29 s each on one shared H100.", "r²SCAN relaxation of the host after the guest has left, in the dipole's cell, with a search for lower electronic states, in our DFT code, 9 runs (576 atoms): 19 to 87 s each on one H100.", "r²SCAN relaxation of the host after the guest has left, in the dipole's cell, with a search for lower electronic states, in our DFT code (576 atoms): 3,728 s on 16 vCPUs (AMD EPYC 9755).", "HSE06 single point of the defect in the dipole's cell, with a search for lower electronic states, in our DFT code, 3 runs (577 atoms): 30 to 39 s each on one H100.", "HSE06 single point of the host alone in the dipole's cell, with a search for lower electronic states, in our DFT code (576 atoms): 29 s on one H100.", "r²SCAN relaxation of carriers that the clean core traps, in the dipole's cell, with a search for lower electronic states, in our DFT code, 2 runs (576 atoms): 24 to 63 s each on one H100.", "dielectric-dependent r²SCAN hybrid single point of the defect in the dipole's cell, with a search for lower electronic states, in our DFT code (577 atoms): 40 s on one H100.", "dielectric-dependent r²SCAN hybrid single point of the host alone in the dipole's cell, with a search for lower electronic states, in our DFT code (576 atoms): 43 s on one H100.", "r²SCAN relaxation of the host alone in the perfect supercell, with a search for lower electronic states, in our DFT code (576 atoms): 245 s on 16 vCPUs (AMD EPYC).", "r²SCAN relaxation of the defect in the perfect supercell, with a search for lower electronic states, in our DFT code, 15 runs (577 atoms): 19 to 80 s each on one H100.", "HSE06 single point of the defect in the perfect supercell, with a search for lower electronic states, in our DFT code, 3 runs (577 atoms): 31 to 33 s each on one H100.", "HSE06 single point of the host alone in the perfect supercell, with a search for lower electronic states, in our DFT code (576 atoms): 29 s on one H200.", "dielectric-dependent r²SCAN hybrid single point of the defect in the perfect supercell, with a search for lower electronic states, in our DFT code (577 atoms): 41 s on one H100.", "dielectric-dependent r²SCAN hybrid single point of the host alone in the perfect supercell, with a search for lower electronic states, in our DFT code (576 atoms): 36 s on one H200."]}